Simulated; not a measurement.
{"formula": "Sr2PtRuO6", "space_group": "C2/m", "property": "Bader charges", "method": {"name": "r²SCAN, with Bader's analysis of the density", "program": "our DFT code", "known_error": "In our tests on over 100 crystals, our DFT code's and VASP's mean charges of an element differed by 0.01 e in the median, and by about 0.3 e at most, in perchlorates, where our DFT code's match a calculation with all the electrons."}, "notes": ["Sites are numbered by element in the order of the structure's list, and are given only where an element's atoms differ by 0.05 e or more.", "A Bader charge is not an oxidation state: in a salt it's usually smaller, and in an alloy it also counts how the atoms share the space.", "Our own script averages the atoms' charges, and gives any maximum of the density on a bond between two like atoms of a non-metal or metalloid to those atoms.", "Electrons between the atoms, as in an electride, count as an atom's unless the density has a maximum there.", "The values leave out spin–orbit coupling.", "The remaining notes are on the crystal's structure and ground state.", "Without a U, r²SCAN can turn an insulating oxide or halide with moments into a metal.", "The magnetic orders were compared without spin–orbit coupling, which is strong on Ru, and can change which is lowest.", "r²SCAN can give a metal moments that are too large, or that the real one lacks, and can choose the wrong order."], "caution": "The crystal's structure or ground state is in some doubt; see the notes after the results.", "values": {"mean_charges_e": {"Sr": 1.62, "Pt": 1.13, "Ru": 2.11, "O": -1.08}, "charges_of_unlike_sites_e": {"O1": -1.15, "O2": -1.05}, "mean_basin_volumes_Å3": {"Sr": 16.0, "Pt": 17.8, "Ru": 10.0, "O": 12.6}}, "structure": {"cell": {"a": 10.792, "b": 5.365, "c": 4.941, "beta": 108.81}, "sites": [["Sr", "4i", 0.2308, 0, 0.7129], ["Pt", "2a", 0, 0, 0], ["Ru", "2d", 0, 0.5, 0.5], ["O", "4i", 0.3267, 0, 0.2339], ["O", "8j", 0.0708, 0.2475, 0.2984]], "relaxed_in": "r²SCAN", "starting_structure": "a calculated one from the Alexandria database"}, "ground_state": {"method": "r²SCAN", "program": "our DFT code", "energy_above_hull_meV_per_atom": 57, "magnetic_order": "ferrimagnetic", "kind_of_order_is_decided_in_this_method": false}, "notes_on_the_results": {"notes": ["The remaining notes are on the crystal's structure and ground state.", "The magnetic order is undecided, since the lowest states are too close to rank with confidence."]}, "run_times": {"this_property": ["Our DFT code, r²SCAN single point with Bader charges (10 atoms, 672 k-points, spin-polarised): 33 s on 16 vCPUs (AMD EPYC)."]}}